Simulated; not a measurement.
{"material": "amorphous Al₅₂Hf₄₈ oxide", "family": "optical oxide films and glasses", "design": {"base": "Al", "second": "Hf", "second_percent": 48, "third": null, "third_percent": 0, "fourth": null, "fourth_percent": 0}, "nominal_atomic_percent": {"Al": 18.98, "Hf": 17.52, "O": 63.5}, "method": "One cell of this glass, which learned potentials quenched from the melt and DFT then relaxed. One cell's values scatter about the glass's. Springs kept the hot anions from pairing. So fast a quench leaves more disorder than a real glass has, and the composition may really crystallise or unmix. VASP then calculated the cells in r²SCAN+rVV10 at one k-point, without spin. A cell counts as relaxed if no force is over 0.15 eV/Å. A learned potential proposes how the ions follow a strain or a field, and directions in which it slides are pinned. That can leave one cell's modulus a fifth too high. The moduli are Voigt's averages, an upper bound. Neighbours are counted within 1.32 times the cation's usual distance to its three nearest anions, and their means are over the cations. The mean bond length averages each kind of bond's median. The formation energy is from the elements' crystals and molecules, whose runs had their own cutoff and k-meshes, with no correction. The electrons' responses are plain r²SCAN's. The spectrum is of independent electrons on a finer mesh, with the empty bands raised by HSE06's shift. Tauc's line is fitted where α is 30,000 to 200,000 per cm, and no gap is given where it ends well below the cells' lowest transitions. The index is at 633 nm, from ε∞ in a finite field, with that spectrum's dispersion.", "check_against_measurements": {"summary": "Against measurements on dense films and bulk glasses of oxides and oxynitrides, this method's mean error, and its root-mean-square error in a change, were: density 1% low and 5% (45 cases); Young's modulus 18% low and 21% (29 cases); index 1% high and 3% (34 cases); dielectric constant κ 3% low and 37% (76 cases); Tauc gap 13% low and 23% (31 cases, and 1 with no value). Over amorphous materials of all sorts, they were 1% high and 2% for 50 bond lengths, and 1% high and 13% for 53 coordination numbers. No formation energy or thermal conductivity was compared.", "properties": {"density": {"bar": "met", "least_change_taken_as_resolved": "12%"}, "Young's modulus": {"bar": "missed, with an error in a change of 21% (23% among films), against a bar of 11% and 64% for predicting no change", "least_change_taken_as_resolved": "26%"}, "refractive index": {"bar": "missed, with an error in a change of 4.1% among films, against a bar of 3.5% and 19% for predicting no change", "least_change_taken_as_resolved": "7%"}, "dielectric constant κ": {"bar": "missed, with an error in a change of 37% (45% among films), against a bar of 15% and 90% for predicting no change", "least_change_taken_as_resolved": "57%"}, "Tauc gap": {"bar": "missed, with an error in a change of 23%, against a bar of 9% and 39% for predicting no change", "least_change_taken_as_resolved": "26%"}, "mean bond length": {"bar": "missed, with an error in a change of 2.7% among films, against a bar of 2% and 22% for predicting no change", "least_change_taken_as_resolved": "4%"}, "mean coordination number": {"bar": "missed, with an error in a change of 13% (15% among films), against a bar of 10% and 69% for predicting no change", "least_change_taken_as_resolved": "17%"}}}, "atoms_in_the_cell": {"Al": 20, "Hf": 18, "O": 66}, "density_g_per_cm3": 6.762, "youngs_modulus_gpa": 183.009, "mean_coordination": 5.658, "mean_bond_length_angstrom": 1.983, "formation_energy_ev_per_atom": -3.491, "bulk_modulus_gpa": 155.642, "shear_modulus_gpa": 70.171, "failures": [], "structure_from_the_learned_potential": {"cubic_cell_side_angstrom": 10.588, "positions_angstrom": {"Al": [[4.411, 8.545, 10.159], [0.426, 7.7, 5.381], [7.091, 9.11, 9.345], [1.976, 2.013, 6.871], [10.069, 7.605, 8.761], [4.198, 3.624, 9.06], [2.316, 6.339, 3.06], [0.098, 10.401, 7.703], [1.291, 9.462, 9.958], [9.127, 3.62, 0.933], [0.118, 6.525, 0.69], [3.156, 5.837, 0.177], [7.867, 3.256, 4.16], [6.442, 9.309, 3.758], [3.354, 4.989, 6.424], [8.601, 3.317, 8.923], [5.091, 1.085, 0.101], [5.386, 1.624, 2.711], [5.294, 7.024, 2.206], [0.534, 1.969, 10.168]], "Hf": [[0.68, 4.25, 4.668], [5.863, 5.949, 5.094], [3.801, 8.281, 5.045], [2.778, 7.832, 7.798], [4.795, 0.207, 7.848], [6.117, 4.23, 1.203], [0.308, 9.055, 2.423], [7.872, 0.835, 6.453], [8.683, 5.363, 6.233], [3.216, 9.829, 2.365], [0.989, 4.505, 8.438], [2.57, 2.637, 2.514], [8.274, 6.162, 2.672], [10.559, 0.675, 4.376], [7.767, 8.309, 6.393], [4.758, 2.604, 5.5], [8.099, 0.61, 1.362], [6.975, 5.998, 9.314]], "O": [[3.505, 1.245, 6.662], [2.083, 5.872, 7.415], [3.864, 1.761, 3.906], [9.567, 1.906, 0.791], [7.309, 6.066, 0.748], [9.822, 5.143, 1.41], [9.279, 4.554, 4.283], [1.971, 8.274, 5.956], [0.419, 0.349, 9.368], [5.523, 4.615, 9.708], [4.41, 4.523, 5.0], [6.28, 2.389, 4.083], [9.78, 7.228, 6.685], [8.027, 9.984, 10.514], [0.811, 8.75, 8.205], [4.129, 6.626, 6.35], [8.525, 1.918, 7.958], [2.145, 8.196, 3.207], [1.824, 6.337, 1.269], [6.905, 6.486, 6.98], [10.455, 4.396, 6.655], [2.756, 4.463, 9.733], [1.674, 9.764, 1.038], [3.021, 9.483, 9.274], [4.102, 6.78, 3.638], [4.535, 3.218, 1.935], [5.427, 10.15, 9.839], [7.105, 4.261, 5.534], [6.801, 7.948, 2.622], [1.705, 2.294, 0.827], [10.444, 9.101, 4.495], [6.408, 1.895, 0.947], [8.313, 7.809, 8.783], [10.211, 3.485, 9.693], [4.308, 3.835, 7.36], [4.484, 1.887, 9.283], [9.18, 9.917, 7.021], [2.175, 3.542, 5.955], [4.578, 5.762, 1.181], [9.569, 10.563, 2.639], [6.588, 0.165, 2.686], [0.132, 6.075, 9.44], [8.333, 4.883, 8.191], [1.642, 0.15, 3.357], [0.739, 0.822, 6.378], [5.924, 7.751, 9.569], [1.533, 2.523, 8.467], [4.357, 8.429, 1.33], [2.175, 4.511, 3.173], [7.576, 9.855, 5.048], [4.135, 9.126, 6.965], [0.739, 2.46, 3.76], [7.751, 3.755, 10.385], [1.0, 6.271, 4.457], [5.976, 1.431, 6.707], [4.582, 9.689, 3.87], [8.833, 1.839, 4.911], [6.291, 5.503, 3.064], [4.108, 0.803, 1.511], [0.037, 8.231, 10.516], [3.402, 7.104, 9.594], [7.916, 3.666, 2.354], [5.924, 8.051, 5.158], [6.732, 9.745, 7.664], [8.101, 6.776, 4.743], [9.846, 7.402, 2.213]]}}, "structure_relaxed_by_dft": {"cubic_cell_side_angstrom": 10.569, "positions_angstrom": {"Al": [[4.4, 8.534, 10.147], [0.425, 7.69, 5.369], [7.07, 9.096, 9.329], [1.96, 2.003, 6.859], [10.053, 7.599, 8.754], [4.188, 3.613, 9.04], [2.309, 6.328, 3.061], [0.078, 10.39, 7.691], [1.305, 9.459, 9.931], [9.117, 3.611, 0.931], [0.114, 6.509, 0.704], [3.15, 5.826, 0.185], [7.846, 3.247, 4.154], [6.432, 9.293, 3.749], [3.337, 4.979, 6.4], [8.579, 3.299, 8.911], [5.086, 1.086, 0.101], [5.371, 1.62, 2.718], [5.287, 7.016, 2.198], [0.535, 1.97, 10.138]], "Hf": [[0.674, 4.234, 4.645], [5.849, 5.932, 5.085], [3.799, 8.271, 5.04], [2.779, 7.816, 7.778], [4.78, 0.198, 7.845], [6.107, 4.211, 1.204], [0.314, 9.04, 2.375], [7.842, 0.831, 6.439], [8.677, 5.352, 6.223], [3.213, 9.824, 2.379], [0.985, 4.503, 8.432], [2.557, 2.614, 2.51], [8.268, 6.145, 2.674], [10.526, 0.656, 4.362], [7.759, 8.289, 6.373], [4.732, 2.595, 5.504], [8.082, 0.614, 1.356], [6.967, 5.988, 9.293]], "O": [[3.488, 1.228, 6.655], [2.075, 5.861, 7.397], [3.848, 1.737, 3.9], [9.556, 1.897, 0.788], [7.309, 6.052, 0.74], [9.817, 5.121, 1.425], [9.254, 4.552, 4.271], [1.967, 8.268, 5.949], [0.414, 0.352, 9.35], [5.513, 4.604, 9.68], [4.395, 4.513, 4.98], [6.26, 2.383, 4.085], [9.775, 7.211, 6.682], [8.025, 9.957, 10.494], [0.807, 8.74, 8.2], [4.116, 6.612, 6.334], [8.542, 1.896, 7.943], [2.136, 8.189, 3.195], [1.823, 6.324, 1.274], [6.894, 6.473, 6.968], [10.447, 4.384, 6.64], [2.752, 4.46, 9.713], [1.7, 9.767, 1.022], [3.035, 9.487, 9.242], [4.091, 6.767, 3.627], [4.519, 3.218, 1.939], [5.43, 10.128, 9.834], [7.09, 4.252, 5.523], [6.789, 7.934, 2.618], [1.707, 2.288, 0.813], [10.435, 9.084, 4.469], [6.397, 1.9, 0.949], [8.297, 7.8, 8.77], [10.185, 3.492, 9.689], [4.289, 3.822, 7.338], [4.473, 1.881, 9.265], [9.154, 9.887, 7.003], [2.175, 3.523, 5.932], [4.583, 5.755, 1.169], [9.549, 10.535, 2.621], [6.577, 0.172, 2.684], [0.112, 6.065, 9.436], [8.307, 4.854, 8.169], [1.636, 0.161, 3.337], [0.728, 0.815, 6.362], [5.897, 7.732, 9.534], [1.518, 2.521, 8.455], [4.351, 8.418, 1.337], [2.167, 4.501, 3.161], [7.566, 9.843, 5.033], [4.14, 9.099, 6.952], [0.729, 2.45, 3.744], [7.735, 3.741, 10.371], [1.008, 6.261, 4.456], [5.959, 1.439, 6.712], [4.587, 9.682, 3.877], [8.815, 1.839, 4.897], [6.285, 5.495, 3.06], [4.102, 0.81, 1.507], [0.058, 8.228, 10.524], [3.365, 7.107, 9.596], [7.901, 3.654, 2.355], [5.919, 8.033, 5.145], [6.715, 9.739, 7.651], [8.105, 6.777, 4.742], [9.825, 7.384, 2.211]]}}, "run_times": ["melt and quench on the learned potential PET-MAD-S 1.6, 6 runs (96 to 104 atoms): 3,528 to 4,464 s each on 4 vCPUs (Intel Xeon).", "r²SCAN+rVV10 relaxation in VASP, 6 runs (96 to 104 atoms): 186 to 567 s each on 16 vCPUs (AMD EPYC, Intel Xeon).", "r²SCAN response to a field in VASP, 4 runs (96 to 104 atoms): 713 to 1,488 s each on 16 vCPUs (AMD EPYC, Intel Xeon).", "r²SCAN+rVV10 force constants in VASP, 4 runs (96 to 104 atoms): 436 to 509 s each on 16 vCPUs (Intel Xeon).", "r²SCAN+rVV10 elastic constants in VASP, 6 runs (96 to 104 atoms): 634 to 1,159 s each on 16 vCPUs (AMD EPYC, Intel Xeon).", "HSE06 levels in VASP, 4 runs (96 to 104 atoms): 112 to 188 s each on 16 vCPUs (AMD EPYC, Intel Xeon).", "r²SCAN optical spectrum in VASP, 4 runs (96 to 104 atoms): 431 to 825 s each on 16 vCPUs (AMD EPYC, Intel Xeon)."]}